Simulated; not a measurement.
{"formula": "Pt4Sn", "space_group": "I4/m", "property": "Bader charges", "method": {"name": "r²SCAN, with Bader's analysis of the density", "program": "our DFT code", "known_error": "In our tests on over 100 crystals, our DFT code's and VASP's mean charges of an element differed by 0.01 e in the median, and by about 0.3 e at most, in perchlorates, where our DFT code's match a calculation with all the electrons."}, "notes": ["A Bader charge is not an oxidation state: in a salt it's usually smaller, and in an alloy it also counts how the atoms share the space.", "Our own script averages the atoms' charges, and gives any maximum of the density on a bond between two like atoms of a non-metal or metalloid to those atoms.", "Electrons between the atoms, as in an electride, count as an atom's unless the density has a maximum there.", "The values leave out spin–orbit coupling."], "structure": {"cell": {"a": 6.284, "c": 4.095}, "sites": [["Pt", "8h", 0.1971, 0.401, 0], ["Sn", "2a", 0, 0, 0]], "relaxed_in": "r²SCAN", "starting_structure": "a calculated one from the Alexandria database"}, "values": {"mean_charges_e": {"Pt": -0.3, "Sn": 1.21}, "mean_basin_volumes_Å3": {"Pt": 16.8, "Sn": 13.6}}, "ground_state": {"method": "r²SCAN", "program": "our DFT code", "energy_above_hull_meV_per_atom": 88, "magnetic_order": "none"}, "run_times": {"this_property": ["Our DFT code, r²SCAN single point with Bader charges (5 atoms, 1,215 k-points): 41 s on 4 vCPUs (Intel Xeon)."]}}